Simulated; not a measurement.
{"formula": "Lu4Hf3O12", "space_group": "P-1", "property": "dielectric response", "method": {"name": "r²SCAN perturbation theory, at 0 K", "program": "dft", "known_error": "In our tests against measurements, in r²SCAN, electronic permittivities under 5, in transition metals' compounds, were typically 10% off (4 crystals), and static ones under 20 were 4% off (85, mostly measured at room temperature)."}, "notes": ["The indices and the reflectance, at normal incidence, hold well below the gap and above the vibrations, and the polarisability is by Clausius and Mossotti's relation. A single permittivity is a mean over directions, and the single index and the reflectance follow from the mean electronic permittivity. The principal indices are listed lowest first, and the birefringence is their spread.", "Tensors have x along a and y in the plane of a and b, and a Born tensor is that of the atom at its site's listed position, with a row for each direction of the field. An element's sites are numbered in the structure's order.", "The listed frequencies are harmonic, at Γ and transverse, with each degenerate set given once. Stability away from Γ wasn't calculated.", "The values leave out spin–orbit coupling.", "The remaining notes are on the crystal's structure and ground state.", "The gap in r²SCAN is typically 20 to 30% too narrow, by our tests.", "With spin–orbit coupling a gap in r²SCAN is usually too narrow, so it needn't be nearer the real one than the gap without."], "values": {"static_permittivity": 17.9, "electronic_permittivity": 4.15, "ionic_permittivity": 13.7, "refractive_index": 2.04, "principal_refractive_indices": [2.015, 2.038, 2.061], "birefringence": 0.046, "reflectance_below_the_gap": 0.117, "electronic_polarisability_Å3_per_formula_unit": 29.4, "static_permittivity_tensor": [[17.2, 1.3, -0.4], [1.3, 18.2, -1.1], [-0.4, -1.1, 18.3]], "electronic_permittivity_tensor": [[4.15, 0.03, -0.06], [0.03, 4.21, -0.03], [-0.06, -0.03, 4.11]], "born_charges_e": [{"site": "Lu1", "mean": 3.71, "tensor": [[3.76, 0.01, -0.19], [-0.19, 3.91, 0.18], [-0.08, 0.17, 3.46]]}, {"site": "Lu2", "mean": 3.76, "tensor": [[3.69, -0.1, 0.3], [-0.11, 3.57, -0.08], [0.28, -0.1, 4.01]]}, {"site": "Hf1", "mean": 5.37, "tensor": [[5.47, -0.38, -0.51], [-0.4, 5.65, -0.67], [-0.88, -0.09, 4.99]]}, {"site": "Hf2", "mean": 4.93, "tensor": [[4.92, 0.6, -0.16], [0.79, 5.06, 0.2], [-0.08, -0.03, 4.8]]}, {"site": "O1", "mean": -2.58, "tensor": [[-2.25, -0.04, -0.1], [0.02, -3.19, -0.93], [-0.05, -1.05, -2.3]]}, {"site": "O2", "mean": -2.5, "tensor": [[-1.95, 0.32, -0.35], [0.34, -2.78, 0.35], [-0.27, 0.41, -2.76]]}, {"site": "O3", "mean": -2.49, "tensor": [[-2.46, 0.04, -0.05], [0.14, -2.74, 0.54], [0.11, 0.57, -2.28]]}, {"site": "O4", "mean": -2.52, "tensor": [[-3.1, -0.48, 0.09], [-0.46, -2.16, 0.09], [0.07, -0.01, -2.3]]}, {"site": "O5", "mean": -2.51, "tensor": [[-3.06, 0.09, 0.56], [0, -2.02, 0.1], [0.41, 0.03, -2.45]]}, {"site": "O6", "mean": -2.49, "tensor": [[-2.29, -0.24, 0.15], [-0.33, -2.47, -0.11], [0.05, 0.06, -2.69]]}], "infrared_active_frequencies_cm-1": [95, 107, 111, 132, 139, 159, 168, 178, 196, 229, 251, 263, 333, 345, 353, 364, 380, 396, 416, 435, 439, 517, 539, 556, 587, 594, 677], "permittivity_that_each_adds": [0.21, 0.79, 0.14, 0.44, 0.24, 0.49, 0.28, 0.65, 0.56, 0.58, 1.18, 2.34, 1.11, 0.78, 1.7, 0.44, 0.77, 0.17, 0.2, 0.06, 0.22, 0.05, 0.13, 0.04, 0.04, 0.06, 0.04], "other_optical_frequencies_cm-1": [93, 102, 113, 120, 145, 150, 159, 192, 205, 286, 295, 310, 333, 350, 384, 398, 420, 441, 457, 486, 505, 535, 550, 595, 644, 694, 742], "highest_polar_longitudinal_frequency_cm-1": 716}, "structure": {"cell": {"a": 6.237, "b": 6.259, "c": 6.438, "alpha": 99.86, "beta": 98.75, "gamma": 99.48}, "sites": [["Lu", "2i", 0.3063, 0.1349, 0.6112], ["Lu", "2i", 0.3882, 0.6986, 0.8662], ["Hf", "1a", 0, 0, 0], ["Hf", "2i", 0.1509, 0.6039, 0.3291], ["O", "2i", 0.0284, 0.6771, 0.8864], ["O", "2i", 0.0822, 0.9185, 0.3075], ["O", "2i", 0.1721, 0.4267, 0.5736], ["O", "2i", 0.3157, 0.0699, 0.941], ["O", "2i", 0.4142, 0.5812, 0.1787], ["O", "2i", 0.4149, 0.8116, 0.5681]], "relaxed_in": "r²SCAN", "starting_structure": "a guess, made by putting other elements into another crystal's structure, and relaxing or resizing it with learned potentials"}, "ground_state": {"method": "r²SCAN", "program": "dft", "energy_above_hull_meV_per_atom": 0, "magnetic_order": "none"}, "notes_on_the_results": {"notes": ["Of the 13.7 that the ions add to the mean permittivity, 2.34 comes from the vibration at 263 cm⁻¹ (kinetic energy 78% O and 18% Hf), 1.70 from that at 353 cm⁻¹ (90% O) and 1.18 from that at 251 cm⁻¹ (70% O, 17% Hf and 14% Lu). The lowest vibration that adds 0.1 or more is at 95 cm⁻¹ (50% Lu and 40% Hf), and adds 0.21. The polar vibrations' mean frequency, weighted by what each adds and taken over inverse squares, is 209 cm⁻¹.", "The lowest optical vibration's kinetic energy is 52% Hf and 41% Lu, and the highest one's 99% O.", "The structure's symmetry forbids piezoelectricity."]}, "run_times": {"this_property": ["r²SCAN DFPT Γ-point phonons, permittivity and Born charges with their ground state (19 atoms, 48 k-points, further k-points of its own for the field's response): 81 s on 16 vCPUs (AMD EPYC)."]}}